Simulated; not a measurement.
{"formula": "RbCuF4", "space_group": "P2_1/c", "property": "relaxed structure and formation energy", "method": {"name": "r²SCAN", "program": "dft", "known_error": "On oxides and halides in our tests, it missed measured formation enthalpies by 0.07 eV per atom and volumes by 1% on average. Its competing phases and elements may have used any of our builds. Put on one zero, their energies agreed within 0.13 meV per atom in nine of ten, but about one magnetic run in fifty ended in another state."}, "notes": ["The hull is built from a list of measured and predicted phases of these elements, in the same method. Most of those were relaxed by a learned potential and then loosely by DFT, which in a few left the potential's cell as it was.", "In our tests the cohesive energies of 22 transition metals missed by 0.4 eV per atom on average, and a compound carries its elements' errors in proportion.", "A label such as F1 counts that element's sites, in the structure's order.", "The formation energy is relative to bcc Rb, fcc Cu and F₂ molecules.", "In our tests on oxides and fluorides of Cu or Ag that is beyond divalent, the gap in r²SCAN was typically 45 to 65% narrower than HSE06's, which may itself be too wide."], "caution": "Some of these results are doubtful; see the notes after them.", "structure": {"cell": {"a": 5.973, "b": 5.423, "c": 5.621, "beta": 90.63}, "sites": [["Rb", "2a", 0, 0, 0], ["Cu", "2d", 0.5, 0, 0.5], ["F", "4e", 0.2042, 0.0186, 0.4985], ["F", "4e", 0.4825, 0.7221, 0.3341]], "relaxed_in": "r²SCAN", "before_relaxation": {"source": "a guess, made by putting other elements into another crystal's structure, and relaxing or resizing it with learned potentials", "space_group": "P2_1/c", "cell": {"a": 5.844, "b": 5.313, "c": 6.685, "beta": 108.72}, "sites": [["Rb", "2a", 0, 0, 0], ["Cu", "2d", 0.5, 0, 0.5], ["F", "4e", 0.1856, 0.0267, 0.4347], ["F", "4e", 0.4564, 0.7412, 0.3251]]}}, "values": {"formation_energy_eV_per_atom": -2.163, "energy_above_hull_meV_per_atom": 41, "cohesive_energy_eV_per_atom": 3.52, "band_gap_eV": 1.01, "gap_is_direct": false, "least_direct_gap_eV": 1.22, "density_g_per_cm3": 4.1, "volume_Å3_per_atom": 15.17, "magnetic_order": "none", "dimensions_of_bonding": 3, "is_polar": false, "nearest_neighbours_Å": {"Cu–F": 1.77, "Rb–F": 2.88}, "neighbours": {"Rb": "12 F at 2.88 to 3.44 Å [2 more F at 3.74 Å]", "Cu": "6 F (4 at 1.77 and 2 at 2.23 Å) [CuF₆ octahedron, uneven bonds]", "F1": "1 Cu at 1.77 Å and 4 Rb at 2.88 to 3.09 Å", "F2": "2 Cu at 1.77 and 2.23 Å (154° apart) and 2 Rb at 3.27 and 3.44 Å"}, "shortest_distances_of_other_pairs_Å": {"Rb–Rb": 3.91, "Cu–Cu": 3.91}, "lowest_mixture_of_other_formulas": [{"formula": "Rb2CuF5", "space_group": "P4/mmm", "share_of_atoms": 0.667, "formation_energy_eV_per_atom": -2.444, "structure_is_from": "Alexandria"}, {"formula": "CuF3", "space_group": "R-3c", "share_of_atoms": 0.333, "formation_energy_eV_per_atom": -1.662, "structure_is_from": "our own calculations"}], "energy_above_that_mixture_meV_per_atom": 20}, "notes_on_the_results": {"notes": ["DFT reaches this structure both by itself and after a learned potential has taken the relaxation's first steps. No distortion of lower symmetry was looked for, except any that an order of spins or orbitals brings, so the crystal may be unstable against one.", "The crystal's relaxation moved far from the starting structure.", "Through its 6 F, Cu shares corners with 4 Cu (Cu–F–Cu 154°). That count leaves out Rb.", "The crystal lies 41 meV per atom above another structure of this formula, one from our own calculations in space group P-62m. That structure has a formation energy of −2.205 eV per atom and 15.2 Å³ per atom, and is listed with 18 atoms in its primitive cell. On its own mesh of k-points, that structure's gap is 1.4 eV in r²SCAN (a full calculation may find another magnetic order, and a gap that differs by about 1 eV).", "No lower state came from starting with parallel or opposed spins.", "The band gap is indirect, from a point near k = (0.5, 0.25, −0.03) to the zone-boundary point k = (0, 0, 0.5). The least direct gap lies at a point near k = (0, 0.32, 0.09). Here k is in the reciprocal axes of the conventional cell."]}, "run_times": {"relaxation_and_ground_state": ["The learned potential PET-MAD, first guess at the structure, which DFT may not use (12 atoms): 12 s on 4 vCPUs (AMD EPYC).", "r²SCAN single point, 4 runs (12 atoms): from 5 s (36 k-points, light settings) to 17 s (60 k-points, spin-polarised) on 4 vCPUs (AMD EPYC), summing to 46 s.", "r²SCAN relaxation, 4 runs (12 atoms): from 11 s (36 k-points, 2 steps) to 22 s (48 k-points, 10 steps) on 4 vCPUs (AMD EPYC), summing to 71 s.", "r²SCAN relaxation (12 atoms, 200 k-points, 2 steps): 8 s on 16 vCPUs (AMD EPYC).", "r²SCAN single point with band energies (12 atoms, 48 k-points, bands at 128 k-points): 6 s on 16 vCPUs (AMD EPYC).", "r²SCAN single point with band energies, 3 runs (12 atoms, 48 k-points): from 10 s (bands at 15 k-points) to 15 s (bands at 75 k-points) on 4 vCPUs (AMD EPYC), summing to 39 s.", "Together these used 15 vCPU-minutes."]}}